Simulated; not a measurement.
{"title": "HF splitting its H–F bond, from starts over YF and O, on bare bixbyite Y₂O₃(111) (after 1 HF)", "sort": "a cation's further halogenation", "process": "chemical etching, by neutral molecules or atoms in a vacuum, with no ions, light or solvent", "equation": "*YF + HF(g) → *YF–F + H (on 1 O)", "notation": "A star marks an atom that is bound to the rest of the solid, a dot a dangling bond, and (g) one molecule or atom in the gas. A cation is written with every halogen that touches it, shared ones included, and without its other anions, so that isn't its valence.", "surface": "bare bixbyite Y₂O₃(111). The surface had already been through *Y + *O + HF(g) → *Y–F + *O–H. Each earlier step gave the lowest such product that a search found, whatever its barrier.", "molecules": ["HF, hydrogen fluoride"], "series": [{"series": "A molecule parts over two of the surface's atoms (the etchant: HF; the proton's relay: none; the earlier steps: 1 × HF on one cation; the atoms to which its halves are drawn: a cation and O)", "what_changes": "the surface and its site", "here": "bare bixbyite Y₂O₃(111); Y and O"}, {"series": "A molecule parts over two of the surface's atoms (the etchant: HF; the proton's relay: none; the surface: bare bixbyite Y₂O₃(111); the atoms to which its halves are drawn: Y and O; the earlier steps' gas: HF)", "what_changes": "the number of earlier steps on that atom", "here": "1"}, {"series": "A molecule parts over two of the surface's atoms (the etchant: HX; the proton's relay: none; the surface: bare bixbyite Y₂O₃(111); the earlier steps: 1 × HX on one Y; the atoms to which its halves are drawn: Y and O)", "what_changes": "the halogen X", "here": "F"}], "method": {"slab": "The slab was cut from the bulk crystal, with 3 trilayers, of which the lowest is held. Its back is bare and relaxed. For this record DFT relaxed all but the 40 held atoms of the slab's 122 (Y₄₈HO₇₂F), in a periodic cell of 14.97 by 14.97 Å at 120° (1.94 nm²) that is 25 Å high. The cell's sides and the held atoms' places were set beforehand, with our DFT code, another plane-wave PAW code.", "dft": "Plane-wave PAW DFT in VASP 6.6.1, with a cutoff of 500 eV, the Γ point alone, Gaussian smearing of 0.01 eV and a dipole correction. Each gas is one molecule in a box, at the same cutoff. The PAW datasets are VASP's F_GW_new, H_GW, O_GW_new and Y_sv, whose projectors are applied in real space on slabs. Structures were converged on r²SCAN+rVV10's own forces, to 0.03 eV/Å unless a doubt says otherwise, by our optimiser, in which a learned potential only chooses the next point. Each energy is then a single point from a fresh start, with its total moment held at a whole number. Where a closed shell on a slab had orbitals that polarise easily, or a narrow gap, a start with opposed moments was tried too, and a triplet if that won, if the gap was narrow or, in r²SCAN+rVV10, if one atom had filled and empty levels close together. A molecule with a small gap was tried at other total moments. Other methods began from r²SCAN+rVV10's moments, and on a slab kept an open shell's total. The lowest state is given, and that search can miss a lower one. The values in HSE06-D3(BJ), rev-vdW-DF2 and RPBE are such single points on r²SCAN+rVV10's structures, and not those methods' own minima or saddles. RPBE has no dispersion term, so can put a state that dispersion binds, as it does a large adsorbed molecule, far too high. Short launches in RPBE start each run, seed its spins, and print the charges of r²SCAN+rVV10's orbitals, which they then hold still. Their energies and forces, of which VASP can warn, aren't used. HSE06's exact exchange is on VASP's coarser grid (PRECFOCK = Fast), which by an estimate puts about 1% of such cases off by 0.02 to 0.05 eV, or over 10% of a small value.", "search": "Paths were searched with the potential PET-MAD (PET-MAD-S 1.6, learned from r²SCAN without spin), with D3(BJ) added. From 4 choices of reacting atoms it relaxed 80 poses with the bonds half made, tried to climb from 5 of them to saddles, and drove the bonds from 10 other starts, and found 9 paths, repeats included. One of the lowest paths was then tried in DFT. A lower path, or another reaction altogether, may exist. Any barrier between the gas and the path's start wasn't searched for in DFT. Beside those counts, a second search from 25 new starts, with another learned potential, offered DFT one further path. DFT also relaxed an adsorbed form that an earlier search had met on this surface, for this step or another. That gave the adsorbed complex.", "zero_point_terms": "They are harmonic, from the vibrations of 12 atoms at and around the reacting bonds, with all the others held. DFT's are from central differences of 0.03 Å, which soften the turning of an X–H, so that a free H₂'s or HF's reads up to about 200i cm⁻¹. "}, "known_errors": ["This sort of step hasn't been checked against measurements. Where 17 saddles from the same search were set against experiments, mostly for small molecules on silicon and metals, r²SCAN+rVV10's energy from the gas was off by 0.38 eV on average (70% of their mean size), and too low in 16. These checks, and any counts of repeated searches, are from calculations in our DFT code, another code. The quickest 26 of 28 steps that were searched afresh in both codes had the same sort of outcome, though in one a search found only a part of the path. Their r²SCAN+rVV10 barriers and other energies differed by a mean 0.018 eV (under 2%), and by at most 0.05 eV but for two reaction energies (0.13 and 0.28 eV), whose searches probably found different products. The other 2 weren't compared.", "In a random 44 steps with a whole barrier, a harder search from another seed moved that by a mean 0.04 eV (3%), and lowered no highest saddle by over 0.05 eV, but in two it found only a barrier 0.3 or 0.5 eV (5 or 48%) higher. Of eight with a partial or stray path, it lowered one by 1.05 eV (75% of those barriers' mean). Of 11 with no barrier, it gave a saddle in one. ", "Energies are electronic ones, extrapolated to no smearing, with no zero-point, thermal or entropy terms and no spin–orbit coupling. They hold for this slab and coverage, and the slab's size wasn't varied for this case.", "A surface that earlier steps prepared may not be in its lowest form. "], "reacting_bonds": {"mechanism_searched": "The molecule's F goes to Y. Its H is drawn towards O, but may end elsewhere.", "site_and_mechanism": "over two bonded atoms", "bonds_to_form": ["Y103–F123"], "bonds_to_break": ["F123–H124"], "pairs_that_the_search_drew_together": ["O115–H124"], "bonds_free_to_break_or_stay": ["Y103–O115"]}, "outcome": "No barrier was found along this path. DFT followed it downhill to the reacted state. It starts 0.34 eV below the reactants apart, with the gas's nearest atom 2.4 Å from one of the surface's. The gas can also stay whole, as the adsorbed complex, and the barrier from that is unknown.", "values": [{"quantity": "barrier from the path's start to its end", "definition": "No saddle was found, in r²SCAN+rVV10. The other methods didn't test that.", "eV": {"r²SCAN+rVV10": 0.0}}, {"quantity": "adsorption energy", "definition": "The energy of the adsorbed complex less that of the reactants apart. It's negative where the gas binds, before it reacts. Only places near the reacting sites were searched.", "eV": {"r²SCAN+rVV10": -1.2, "HSE06-D3(BJ)": -1.19, "rev-vdW-DF2": -1.1, "RPBE": -0.76}, "agreement": "The slab's 3 methods with dispersion agree on the sign, and span 0.10 eV, or 8% of r²SCAN+rVV10's value. RPBE, without dispersion, has the same sign as r²SCAN+rVV10.", "zero_point_term_to_add_eV": {"r²SCAN+rVV10": 0.06}}, {"quantity": "reaction energy", "definition": "The energy of the path's end less that of the reactants apart. It's negative where the step releases energy. The product is the minimum in which this path ends, and may not be the lowest.", "eV": {"r²SCAN+rVV10": -1.79, "HSE06-D3(BJ)": -1.74, "rev-vdW-DF2": -1.61, "RPBE": -1.25}, "agreement": "The slab's 3 methods with dispersion agree on the sign, and span 0.18 eV, or 10% of r²SCAN+rVV10's value. RPBE, without dispersion, has the same sign as r²SCAN+rVV10.", "zero_point_term_to_add_eV": {"r²SCAN+rVV10": 0.11}}], "notes": ["A separate search over sites and conformers found no product of this equation alone that lies more than 0.05 eV below this path's."], "states": {"about": "All of these are r²SCAN+rVV10's, unless a key names another method. An atom's number is its place in the cell, and a bonded neighbour is any atom within about 1.3 times the sum of the covalent radii, which at a saddle can be a mere contact. Energies count from the surface before the step, with any arriving gas far away. Stiff vibrations are the harmonic ones above 1300 cm⁻¹, of the atoms around the reacting bonds alone. A slab's gap and edges are those of the whole thin slab at its k-points, surface states and underside included, so they aren't the material's own. Where a molecule has no bound empty level, its LUMO is a state of its box. The dipole is the whole cell's, and is positive where its positive end is on top. Bader's charges are from VASP's smooth valence density, in basins that critic2 found, and in tests lay up to 0.23 e from those of our DFT code (about 6% of Si's, and 10% of H's). ", "in_order": [{"state": "the surface before the step", "is": "a minimum", "lengths_Å": {"Y103–O115": 2.22}, "stiff_vibrations_per_cm": [3811], "bonded_neighbours_Å": {"Y103": "O88 2.18, O115 2.22, O85 2.25, O83 2.28, O118 2.44, F121 2.40", "O115": "Y106 2.19, Y103 2.22, Y98 2.24"}, "bader_charges_e": {"Y103": 2.24, "O115": -1.45}, "gap_eV": {"r²SCAN+rVV10": 3.51, "HSE06-D3(BJ)": 4.37}, "band_edges_from_the_vacuum_eV": {"r²SCAN+rVV10": {"highest_filled": -5.57, "lowest_empty": -2.07}, "HSE06-D3(BJ)": {"highest_filled": -6.24, "lowest_empty": -1.86}}, "dipole_e_Å": 0.13}, {"state": "the arriving gas", "is": "a molecule of HF", "lengths_Å": {"F123–H124": 0.92}, "stiff_vibrations_per_cm": [4055], "bonded_neighbours_Å": {"F123": "H124 0.92", "H124": "F123 0.92"}, "bader_charges_e": {"F123": -0.77, "H124": 0.77}, "homo_lumo_gap_eV": {"r²SCAN+rVV10": 9.72, "HSE06-D3(BJ)": 10.73}}, {"state": "the adsorbed complex", "is": "a minimum off the path, the lowest that was found with the gas whole, which may lie at another site", "energy_eV": -1.2, "lengths_Å": {"F123–H124": 1.04, "F123–Y97": 2.35, "H124–F121": 1.26}, "stiff_vibrations_per_cm": [2051, 3807], "bonded_neighbours_Å": {"Y97": "O114 2.22, O90 2.25, O71 2.27, O85 2.28, O91 2.29, F123 2.35", "F121": "H124 1.26, Y99 2.44, Y103 2.50", "F123": "H124 1.04, Y97 2.35", "H124": "F123 1.04, F121 1.26"}, "bader_charges_e": {"Y97": 2.22, "F121": -0.82, "F123": -0.81, "H124": 0.75, "sum over the atoms from the gas": -0.06}, "gap_eV": {"r²SCAN+rVV10": 3.52, "HSE06-D3(BJ)": 4.38}, "dipole_e_Å": -0.02, "other_bonds_since_the_reactants": "Y97–F123 and F121–H124 formed, and Y97–F121 parted"}, {"state": "the path's start", "is": "no minimum, but the point from which DFT's free relaxation began, as the potential's search placed it", "energy_eV": -0.34, "lengths_Å": {"Y103–F123": 4.1, "F123–H124": 0.93, "O115–H124": 2.44, "Y103–O115": 2.24}}, {"state": "the path's end", "is": "a minimum", "energy_eV": -1.79, "lengths_Å": {"Y103–F123": 2.12, "F123–H124": 1.86, "O115–H124": 0.98, "Y103–O115": 2.5}, "stiff_vibrations_per_cm": [3548, 3732], "bonded_neighbours_Å": {"Y103": "F123 2.12, F121 2.45, O88 2.22, O85 2.22, O83 2.34, O118 2.46, O115 2.50", "O115": "H124 0.98, Y106 2.28, Y98 2.36, Y103 2.50", "F123": "Y103 2.12", "H124": "O115 0.98"}, "bader_charges_e": {"Y103": 2.26, "O115": -1.45, "F123": -0.81, "H124": 0.68, "sum over the atoms from the gas": -0.14}, "gap_eV": {"r²SCAN+rVV10": 3.53, "HSE06-D3(BJ)": 4.39}, "dipole_e_Å": -0.26}]}, "structures": {"about": "Positions in Å of the reacting groups and the atoms that hold them, with the vacuum along +z. The minima and saddles are r²SCAN+rVV10's. The slab is periodic in its plane, so two bonded atoms may be printed a cell apart.", "the path's start": "O83 13.11 0.87 12.08; O85 11.25 -1.82 12.22; O88 9.54 0.86 12.30; Y98 13.29 3.07 13.05; Y103 11.33 0.14 13.30; Y106 9.36 3.01 13.23; O115 11.34 2.28 13.95; O118 13.18 -1.08 14.28; F121 9.49 -1.06 14.25; F123 11.54 1.50 17.17; H124 11.55 1.96 16.36", "the path's end": "O83 13.10 0.93 12.10; O85 11.25 -1.83 12.23; O88 9.55 0.90 12.36; Y98 13.40 3.12 12.98; Y103 11.34 0.07 13.38; Y106 9.24 3.04 13.19; O115 11.33 2.50 13.93; O118 13.29 -1.17 14.21; F121 9.39 -1.20 14.16; F123 11.49 0.42 15.46; H124 11.44 2.18 14.85"}, "run_times": ["search for the lowest product with the learned potential PET-MAD and D3(BJ), 2 runs (122 to 124 atoms): 396 to 559 s each on 16 vCPUs (AMD EPYC).", "r²SCAN+rVV10 relaxation in VASP, with the learned potential PET-MAD choosing the steps (120 atoms): 1,203 s on 16 vCPUs (AMD EPYC).", "r²SCAN+rVV10 single point in VASP, after a rough start in RPBE, 11 runs (120 to 124 atoms): 396 to 836 s each on 32 vCPUs (AMD EPYC, Intel Xeon).", "r²SCAN+rVV10 relaxation of a molecule in VASP, with the learned potential PET-MAD choosing the steps (2 atoms): 112 s on 8 vCPUs (AMD EPYC).", "r²SCAN+rVV10 single point of a molecule in VASP, after a rough start in RPBE (2 atoms): 94 s on 8 vCPUs (AMD EPYC).", "r²SCAN+rVV10 relaxation in VASP, with the learned potential PET-MAD choosing the steps, 8 runs (122 to 124 atoms): 372 to 3,464 s each on 32 vCPUs (AMD EPYC).", "relaxations with the learned potential PET-MAD and D3(BJ) (122 atoms): 219 s on 8 vCPUs (AMD EPYC).", "search for the step's paths with the learned potential PET-MAD and D3(BJ) (124 atoms): 2,988 s on 16 vCPUs (AMD EPYC).", "starts for a second search with the learned potential PET-MAD and D3(BJ) (124 atoms): 356 s on 8 vCPUs (AMD EPYC).", "searches for saddles and their ends with a learned potential, and not DFT (124 atoms): 13 s on one shared H100.", "single points on a second search's paths with the learned potential PET-MAD and D3(BJ) (124 atoms): 79 s on 4 vCPUs (AMD EPYC).", "r²SCAN+rVV10 search for saddles and their ends in VASP, with the learned potential PET-MAD choosing the steps (124 atoms): 2,251 s on 32 vCPUs (AMD EPYC).", "rev-vdW-DF2 single point of a molecule in VASP, after a rough start in RPBE (2 atoms): 34 s on 8 vCPUs (AMD EPYC).", "RPBE single point of a molecule in VASP, after a rough start in RPBE (2 atoms): 20 s on 8 vCPUs (AMD EPYC).", "HSE06-D3(BJ) single point of a molecule in VASP, after a rough start in RPBE (2 atoms): 30 s on 8 vCPUs (AMD EPYC).", "rev-vdW-DF2 single point in VASP, after a rough start in RPBE, 3 runs (122 to 124 atoms): 565 to 610 s each on 16 vCPUs (AMD EPYC).", "RPBE single point in VASP, after a rough start in RPBE, 3 runs (122 to 124 atoms): 355 to 542 s each on 16 vCPUs (AMD EPYC).", "HSE06-D3(BJ) single point in VASP, after a rough start in RPBE, 3 runs (122 to 124 atoms): 1,528 to 2,127 s each on 32 vCPUs (AMD EPYC, Intel Xeon).", "r²SCAN+rVV10 force constants by finite differences in VASP, 3 runs (122 to 124 atoms): 11,651 to 23,016 s each on 32 vCPUs (AMD EPYC, Intel Xeon).", "r²SCAN+rVV10 force constants by finite differences in VASP (2 atoms): 263 s on 8 vCPUs (AMD EPYC)."]}